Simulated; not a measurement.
{"formula": "AgCdInCl6", "space_group": "P-31c", "property": "relaxed structure and formation energy", "method": {"name": "r²SCAN+rVV10", "program": "dft"}, "notes": ["A learned potential took the relaxation's first steps, and DFT finished it. No distortion of lower symmetry was looked for, except any that an order of spins or orbitals brings, so the crystal may be unstable against one.", "The hull is built from a list of measured and predicted phases of these elements, in the same method. Most of those were relaxed by a learned potential and then loosely by DFT, which in a few left the potential's cell as it was.", "In our tests the cohesive energies of 22 transition metals missed by 0.4 eV per atom on average, and a compound carries its elements' errors in proportion.", "The formation energy is relative to fcc Ag, hcp Cd, fcc In and Cl₂ molecules.", "Our list of phases has no other structure of this formula, so none was compared.", "r²SCAN+rVV10 puts Cu's and Ag's filled d levels too high, so such a compound's gap is typically 1 to 2 eV too narrow, and can close."], "values": {"formation_energy_eV_per_atom": -1.27, "energy_above_hull_meV_per_atom": 5, "cohesive_energy_eV_per_atom": 2.94, "band_gap_eV": 2.33, "gap_is_direct": true, "least_direct_gap_eV": 2.33, "density_g_per_cm3": 4.15, "volume_Å3_per_atom": 24.38, "magnetic_order": "none", "dimensions_of_bonding": 3, "is_polar": false, "nearest_neighbours_Å": {"In–Cl": 2.53, "Cd–Cl": 2.62, "Ag–Cl": 2.74}, "neighbours": {"Ag": "6 Cl at 2.74 Å [AgCl₆ octahedron]", "Cd": "6 Cl at 2.62 Å [CdCl₆ octahedron, angles 84 to 92°]", "In": "6 Cl at 2.53 Å [InCl₆ octahedron]", "Cl": "1 In at 2.53 Å, 1 Cd at 2.62 Å and 1 Ag at 2.74 Å"}, "shortest_distances_of_other_pairs_Å": {"Cd–In": 3.78}, "lowest_mixture_of_other_formulas": [{"formula": "InCl3", "space_group": "C2/m", "share_of_atoms": 0.444, "formation_energy_eV_per_atom": -1.461, "structure_is_by_analogy": true}, {"formula": "CdCl2", "space_group": "R-3m", "share_of_atoms": 0.333, "formation_energy_eV_per_atom": -1.429, "structure_is_from": "the Materials Project"}, {"formula": "AgCl", "space_group": "Fm-3m", "share_of_atoms": 0.222, "formation_energy_eV_per_atom": -0.673, "structure_is_from": "the Materials Project"}], "energy_above_that_mixture_meV_per_atom": 5}, "structure": {"cell": {"a": 6.539, "c": 11.85}, "sites": [["Ag", "2b", 0, 0, 0], ["Cd", "2c", "1/3", "2/3", 0.25], ["In", "2d", "2/3", "1/3", 0.25], ["Cl", "12i", 0.011, 0.3548, 0.6275]], "relaxed_in": "r²SCAN+rVV10", "before_relaxation": {"source": "a calculated one from the Alexandria database", "space_group": "P-31c", "cell": {"a": 6.656, "c": 12.168}, "sites": [["Ag", "2b", 0, 0, 0], ["Cd", "2c", "1/3", "2/3", 0.25], ["In", "2d", "2/3", "1/3", 0.25], ["Cl", "12i", 0.0118, 0.3564, 0.6297]]}}, "notes_on_the_results": {"notes": ["Through its 6 Cl, Ag shares corners with 6 Cd and 6 In. Through its 6 Cl, Cd shares edges with 3 In, and corners with 6 Ag. Through its 6 Cl, In shares edges with 3 Cd, and corners with 6 Ag.", "No moments survive from a start with parallel spins.", "The band gap is direct, at Γ."], "on_the_method": {"known_error": "On compounds with a large volume per atom in our tests, it missed measured formation enthalpies by 0.06 eV per atom and volumes by 1.7% on average. Its competing phases and elements may have used any of our builds. Put on one zero, their energies agreed within 0.13 meV per atom in nine of ten, but about one magnetic run in fifty ended in another state."}}, "run_times": {"relaxation_and_ground_state": ["The learned potential PET-MAD, first guess at the structure, which DFT may not use (18 atoms): 7 s on 4 vCPUs (AMD EPYC).", "r²SCAN+rVV10 single point (18 atoms, 32 k-points, spin-polarised): 15 s on 4 vCPUs (Intel Xeon).", "r²SCAN+rVV10 single point (18 atoms, 144 k-points): 7 s on 16 vCPUs (Intel Xeon).", "r²SCAN+rVV10 relaxation (18 atoms, 32 k-points, 5 steps): 8 s on 16 vCPUs (Intel Xeon).", "r²SCAN+rVV10 single point with band energies, 4 runs (18 atoms, 32 k-points): from 8 s (bands at 27 k-points) to 12 s (bands at 30 k-points) on 16 vCPUs (Intel Xeon), summing to 36 s.", "Together these used 15 vCPU-minutes."]}}